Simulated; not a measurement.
{"formula": "NaCd2CrF8", "space_group": "Cmmm", "property": "magnetic ground state among collinear orders", "method": {"name": "r²SCAN+U (U = 1 eV on Cr)", "program": "dft", "known_error": "On oxides and halides with a U in our tests, it told rightly whether a magnet has a net moment or is an antiferromagnet in 158 of 184, missed measured ordered moments by 0.3 μB on average, and gave an order to 10 of 11 that really have none. Its competing phases and elements may have used any of our builds. Put on one zero, their energies agreed within 0.13 meV per atom in nine of ten, but about one magnetic run in fifty ended in another state."}, "notes": ["The moments are spins alone, and a site's is that within a sphere whose radius is about 0.4 of its atom's shortest bond.", "In our tests on five chlorides and bromides, the gap in r²SCAN with a U was up to 1.5 eV too narrow. We have tested no fluoride, whose gap may be several eV too narrow."], "caution": "Some of these results are doubtful; see the notes after them.", "values": {"magnetic_order": "ferromagnetic", "kind_of_order_is_decided_in_this_method": false, "net_moment_μB_per_formula_unit": 3.0, "magnetisation_T": 0.21, "site_moments_μB": {"Cr": 2.42}, "list_of_orders": [{"order": "spins opposed in none of the Cr–Cr pairs at 4.94 Å and all at 6.83 Å", "energy_meV_per_magnetic_atom": 0.0}, {"order": "parallel spins", "energy_meV_per_magnetic_atom": 0}, {"order": "spins opposed in half of the Cr–Cr pairs at 4.94 Å and all at 6.83 Å", "energy_meV_per_magnetic_atom": 0.2}, {"order": "spins opposed in half of the Cr–Cr pairs at 4.94 Å and none at 6.83 Å", "energy_meV_per_magnetic_atom": 0.2}, {"order": "spins opposed in all of the Cr–Cr pairs at 4.94 Å and all at 6.83 Å", "energy_meV_per_magnetic_atom": 0.6}]}, "structure": {"cell": {"a": 6.967, "b": 7.003, "c": 6.829}, "sites": [["Na", "2a", 0, 0, 0], ["Cd", "4l", 0, 0.5, 0.2511], ["Cr", "2d", 0, 0, 0.5], ["F", "4g", 0.3067, 0, 0], ["F", "4h", 0.2793, 0, 0.5], ["F", "8n", 0, 0.1849, 0.2942]], "relaxed_in": "r²SCAN+U (U = 1 eV on Cr)", "starting_structure": "a calculated one from the Alexandria database"}, "ground_state": {"method": "r²SCAN+U", "program": "dft", "energy_above_hull_meV_per_atom": 32}, "notes_on_the_results": {"notes": ["By their coarse meshes of k-points, the list's energies can be several meV off.", "The lowest orders that were compared lie within 1 meV per magnetic atom of each other, so in this method the crystal would order only below about 10 K, if at all, unless other pairs of spins couple more strongly.", "The magnetic order is undecided, since the lowest states are too close to rank with confidence. One of them has opposed spins and no net moment, and the values are for another.", "This is the lowest state found from seven collinear starts. The list's distances and energies, per Cr, are from rougher runs with fewer k-points, on the structure relaxed from parallel spins. With the full k-points, and relaxed only where that promised a gain, the best other state lies within 0.1 meV per Cr of it. The gap depends on the order: in r²SCAN+U and on the same k-points, another state, with opposed spins and no net moment, has a gap that is 0.08 eV wider. In the rougher runs, an opposed order at +0.2 meV per Cr has a gap in r²SCAN+U that is 0.26 eV wider than parallel spins'. The list leaves out further states, from +0.7 up."]}}